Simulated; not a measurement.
{"formula": "Ta4MoS10", "space_group": "Cm", "property": "magnetic ground state among collinear orders", "method": {"name": "r²SCAN+rVV10", "program": "dft", "known_error": "On metals with no moment on V to Ni or in an f shell in our tests, it told rightly whether a magnet has a net moment or is an antiferromagnet in 4 of 7, gave moments to 7 of 18 that have no magnetic order, and made weak magnets' moments several times too large. Its competing phases and elements may have used any of our builds. Put on one zero, their energies agreed within 0.13 meV per atom in nine of ten, but about one magnetic run in fifty ended in another state."}, "notes": ["The moments are spins alone, and a site's is that within a sphere whose radius is about 0.4 of its atom's shortest bond.", "A label such as Ta1 counts that element's sites, in the structure's order.", "The values with spin–orbit coupling rest on a further run, with no atom moved and the spins started along c. All the others leave it out.", "The polarisation is averaged over about 0.1 eV.", "The magnetic orders were compared without spin–orbit coupling, which is strong on Ta, and can change which is lowest.", "r²SCAN+rVV10 can give a metal moments that are too large, or that the real one lacks, and can choose the wrong order."], "caution": "Some of these results are doubtful; see the notes after them.", "structure": {"cell": {"a": 27.616, "b": 3.299, "c": 6.42, "beta": 99.01}, "sites": [["Ta", "2a", 0, 0, 0], ["Ta", "2a", 0.1933, 0, 0.3878], ["Ta", "2a", 0.3977, 0, 0.7957], ["Ta", "2a", 0.7961, 0, 0.5935], ["Mo", "2a", 0.5965, 0, 0.1933], ["S", "2a", 0.048, 0, 0.3491], ["S", "2a", 0.082, 0, 0.9111], ["S", "2a", 0.2448, 0, 0.743], ["S", "2a", 0.2786, 0, 0.3055], ["S", "2a", 0.4475, 0, 0.1471], ["S", "2a", 0.4813, 0, 0.7099], ["S", "2a", 0.6445, 0, 0.5436], ["S", "2a", 0.6786, 0, 0.1038], ["S", "2a", 0.8463, 0, 0.9469], ["S", "2a", 0.8802, 0, 0.5065]], "relaxed_in": "r²SCAN+rVV10", "starting_structure": "a calculated one from the Materials Project"}, "values": {"magnetic_order": "ferromagnetic", "kind_of_order_is_decided_in_this_method": false, "net_moment_μB_per_formula_unit": 1.88, "magnetisation_T": 0.076, "site_moments_μB": {"Ta1": 0.05, "Ta2": 0.16, "Ta3": 0.31, "Ta4": 0.33, "Mo": -0.04}, "spin_polarisation_at_fermi_level_percent": 39, "with_spin_orbit": {"sizes_of_spin_moments_μB": {"Ta": {"from": 0.08, "to": 0.29}}, "net_spin_moment_μB_per_formula_unit": 0.87}, "without_it_on_the_same_k_points": {"sizes_of_spin_moments_μB": {"Ta": {"from": 0.05, "to": 0.35}}, "net_spin_moment_μB_per_formula_unit": 2.0}, "list_of_orders": [{"order": "parallel spins", "energy_meV_per_magnetic_atom": 0}, {"order": "spins opposed in all of the Ta2–Ta2 pairs at 6.42 Å, all of the Ta3–Ta3 pairs at 6.42 Å, all of the Ta4–Ta4 pairs at 6.42 Å and none of the Ta2–Ta3 pairs at 8.61 Å", "energy_meV_per_magnetic_atom": 0.1}, {"order": "spins opposed in none of the Ta2–Ta2 pairs at 6.42 Å, none of the Ta3–Ta3 pairs at 6.42 Å, none of the Ta4–Ta4 pairs at 6.42 Å and all of the Ta2–Ta3 pairs at 8.61 Å", "energy_meV_per_magnetic_atom": 5.5}]}, "ground_state": {"method": "r²SCAN+rVV10", "program": "dft", "energy_above_hull_meV_per_atom": 0}, "notes_on_the_results": {"notes": ["By their coarse meshes of k-points, the list's energies can be several meV off.", "The magnetic order is undecided, since the lowest states are too close to rank with confidence. One of them has opposed spins and no net moment, and the values are for another.", "This is the lowest state found from 21 collinear starts. The list's distances and energies, per magnetic atom, are from rougher runs with fewer k-points, on the structure relaxed from parallel spins. With the two compared states relaxed and with the full k-points, the best other state lies 0.1 meV per magnetic atom higher. The list leaves out further states, from +6.3 up. The atoms that count as magnetic here are half of the Ta.", "It isn't a half-metal: the minority spin has a gap of 0.06 eV, but the Fermi level lies 0.10 eV above it."]}}